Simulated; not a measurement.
{"formula": "Ca2Pt4CuAl3", "space_group": "P-4m2", "property": "Bader charges", "method": {"name": "r²SCAN, with Bader's analysis of the density", "program": "our DFT code", "known_error": "In our tests on over 100 crystals, our DFT code's and VASP's mean charges of an element differed by 0.01 e in the median, and by about 0.3 e at most, in perchlorates, where our DFT code's match a calculation with all the electrons."}, "notes": ["Sites are numbered by element in the order of the structure's list, and are given only where an element's atoms differ by 0.05 e or more.", "A Bader charge is not an oxidation state: in a salt it's usually smaller, and in an alloy it also counts how the atoms share the space.", "Our own script averages the atoms' charges, and gives any maximum of the density on a bond between two like atoms of a non-metal or metalloid to those atoms.", "Electrons between the atoms, as in an electride, count as an atom's unless the density has a maximum there.", "The values leave out spin–orbit coupling."], "values": {"mean_charges_e": {"Ca": 1.44, "Pt": -2.14, "Cu": 0.04, "Al": 1.88}, "charges_of_unlike_sites_e": {"Pt1": -1.83, "Pt2": -1.83, "Pt3": -2.45, "Al1": 1.79, "Al2": 1.92}, "mean_basin_volumes_Å3": {"Ca": 13.2, "Pt": 29.8, "Cu": 14.1, "Al": 7.2}}, "structure": {"cell": {"a": 4.119, "c": 10.706}, "sites": [["Ca", "2g", 0, 0.5, 0.2592], ["Pt", "1a", 0, 0, 0], ["Pt", "1b", 0.5, 0.5, 0], ["Pt", "2g", 0, 0.5, 0.6398], ["Cu", "1c", 0.5, 0.5, 0.5], ["Al", "1d", 0, 0, 0.5], ["Al", "2g", 0, 0.5, 0.8688]], "relaxed_in": "r²SCAN", "starting_structure": "a calculated one from the Alexandria database"}, "ground_state": {"method": "r²SCAN", "program": "our DFT code", "energy_above_hull_meV_per_atom": 35, "magnetic_order": "none"}, "run_times": {"this_property": ["Our DFT code, r²SCAN single point with Bader charges (10 atoms, 486 k-points): 35 s on 4 vCPUs (AMD EPYC)."]}}